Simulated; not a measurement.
{"formula": "Lu6IrO12", "space_group": "R-3", "property": "thermal expansion", "method": {"name": "the quasi-harmonic approximation to first order (Grüneisen's relation), by finite displacements in r²SCAN", "program": "The DFT code for the forces and stresses, with our own scripts for the phonons and their sums", "known_error": "In our test of r²SCAN on 31 insulators without moments, mostly simple and all bonded in three dimensions, the mean coefficient near 300 K was typically 9% from the measured one, and nine in ten were within 20%, while the seven whose axes were compared, all uniaxial, were typically 1 × 10⁻⁶/K off along an axis and 4 at worst, which a crystal that expands more may exceed."}, "notes": ["The phonons are frozen waves at one special wavevector, in a supercell of 38 atoms, with the crystal pulled and pushed by up to 0.8%.", "The modes and the stiffness are kept as at 0 K, so above 300 K a real crystal's coefficient usually rises further than these do.", "The full quasi-harmonic approximation, which lets the crystal soften as it swells and here, as a simplification, takes each frequency as a straight line in the strain, tends to overshoot in insulators.", "In our test, a finer set of wavevectors typically moved the Grüneisen parameter of a group of modes by under 0.1, but by up to 0.4, and its mean frequency by up to 6%.", "The listed modes are at the volume of 0 K, and their Grüneisen parameters are for pressure from all sides. A single mode's is less sure than a group's, above all at a low frequency.", "Left out are defects, melting and other changes of phase, and any anharmonicity beyond the modes' shift with strain.", "The spins are held in their order of 0 K at every temperature, so the change of volume as that order is lost, as in Invar, is left out too, as is their heat capacity.", "Heat's excitation of an ion's low-lying d or f levels isn't calculated, so where such levels are unequally filled the axes can be far off.", "A mean coefficient is over the directions, and at one temperature unless a range is named. The bulk moduli are Reuss's bound. Those at 0 and 300 K are the static lattice's at those temperatures' volumes, so they have only the softening that comes from swelling. The modes are grouped by frequency, and their Grüneisen parameters are weighted by heat capacity. Those, the thermal pressures and any compliances are at the volume of 0 K with zero-point motion, and the mean coefficient is the thermal pressure over three times the modulus there.", "Wavevectors q are in the reciprocal axes of the conventional cell.", "The values leave out spin–orbit coupling.", "The remaining notes are on the crystal's structure and ground state.", "With spin–orbit coupling a gap in r²SCAN is usually too narrow, so it needn't be nearer the real one than the gap without.", "The magnetic orders were compared without spin–orbit coupling, which is strong on Ir, and can change which is lowest.", "r²SCAN can choose the wrong magnetic order, or give one to a crystal that really has none."], "caution": "The crystal's structure or ground state is in some doubt; see the notes after the results.", "values": {"mean_linear_expansion_at_300_K_1e-6_per_K": 7.8, "expansion_by_axis_at_300_K_1e-6_per_K": {"a": 7.8, "b": 7.8, "c": 7.7}, "thermal_pressure_by_axis_at_300_K_MPa_per_K": {"a": 3.8, "b": 3.8, "c": 3.7}, "compliances_at_0_K_per_TPa": {"S11 + S12": 3.29, "S13": -1.24, "S33": 4.61}, "mean_linear_expansion_by_temperature_1e-6_per_K": {"100 K": 3.9, "200 K": 6.5, "300 K": 7.8, "400 K": 8.4, "500 K": 8.8, "700 K": 9.1, "1000 K": 9.3, "1300 K": 9.4}, "mean_linear_expansion_from_300_to_1000_K_1e-6_per_K": 8.9, "fully_quasi_harmonic_expansion_at_300_K_1e-6_per_K": 8.1, "mean_gruneisen_parameter_at_300_K": 1.46, "mean_frequency_by_third_of_the_modes_cm-1": {"lowest": 115, "middle": 313, "highest": 545}, "gruneisen_parameter_by_third_of_the_modes": {"lowest": 1.7, "middle": 1.4, "highest": 1.2}, "part_of_mean_expansion_by_third_of_the_modes_1e-6_per_K": {"lowest": 3.6, "middle": 2.6, "highest": 1.6}, "thermal_pressure_at_300_K_MPa_per_K": 3.8, "zero_point_swelling_percent_of_volume": 0.61, "volume_at_300_K_Å3_per_atom": 12.86, "density_at_300_K_g_per_cm3": 9.75, "static_bulk_modulus_GPa": 165, "bulk_modulus_at_0_K_GPa": 161, "bulk_modulus_at_300_K_GPa": 158, "heat_capacity_at_constant_pressure_at_300_K_J_per_K_mol_atoms": 20.0, "specific_heat_at_300_K_J_per_g_K": 0.265, "calculated_wavevectors": [{"at": "q = (1/2, 0, 1/2)", "modes_as_cm-1_and_gruneisen_parameter": [[65, 2.1], [67, 2.7], [67, 0.4], [73, 0.8], [87, 1.1], [89, 2.0], [94, 1.4], [100, 2.3], [108, 2.0], [117, 1.5], [118, 1.6], [124, 2.3], [131, 1.7], [136, 1.6], [139, 2.1], [154, 2.1], [161, 1.3], [172, 1.44], [180, 1.25], [188, 1.95], [203, 1.28], [208, 1.74], [239, 2.11], [244, 1.65], [275, 1.26], [288, 1.34], [314, 1.33], [329, 1.38], [333, 1.31], [338, 1.24], [346, 1.24], [358, 1.19], [358, 1.32], [368, 1.18], [376, 1.26], [389, 1.09], [389, 1.04], [408, 1.03], [411, 1.06], [421, 1.18], [436, 1.22], [446, 1.17], [453, 1.16], [478, 1.57], [507, 1.16], [515, 1.26], [535, 1.44], [556, 1.31], [564, 1.35], [569, 1.42], [588, 1.38], [606, 1.2], [607, 1.24], [639, 1.05], [644, 1.13], [679, 1.1], [705, 0.99]]}]}, "structure": {"cell": {"a": 9.59, "c": 9.107}, "sites": [["Lu", "18f", 0.0408, 0.2541, 0.6431], ["Ir", "3a", 0, 0, 0], ["O", "18f", 0.0311, 0.2217, 0.399], ["O", "18f", 0.0381, 0.1879, 0.8871]], "relaxed_in": "r²SCAN", "starting_structure": "a guess, made by putting other elements into another crystal's structure, and relaxing or resizing it with learned potentials"}, "ground_state": {"method": "r²SCAN", "program": "dft", "energy_above_hull_meV_per_atom": 0, "magnetic_order": "antiferromagnetic"}, "notes_on_the_results": {"notes": ["The wavevectors were chosen by the learned potential PET-OMat, which gives 9.0 × 10⁻⁶/K for the mean coefficient at 300 K, on a structure that the potential relaxed and DFT didn't. In our tests such a set typically missed a denser one's mean coefficient by 1%, and one time in ten by 4%, and an axis by three times as much.", "No mode at these wavevectors has a negative Grüneisen parameter.", "In DFT the crystal has no imaginary mode at the wavevectors that were calculated for these numbers, near the volume that zero-point motion gives it. It is stable throughout the zone in the learned potential PET-OMat, on a structure that the potential relaxed and DFT didn't.", "A separate calculation of its harmonic spectrum, by frozen waves, found no imaginary mode at its own wavevectors.", "The remaining notes are on the crystal's structure and ground state.", "The ground state's band edges weren't searched for again with spin–orbit coupling, so its gap with that may be too wide.", "Without a U, the gap in r²SCAN of a compound with moments on an open d shell can be several times too narrow."]}, "run_times": {"this_property": ["The learned potential PET-OMat, relaxation, and quasi-harmonic phonons in supercells (19-atom unit cell): 3.1 min on 4 vCPUs (AMD EPYC).", "r²SCAN single point, 192 runs (38 atoms, 140 k-points, spin-polarised): 87 s to 9.7 min each on 16 vCPUs, summing to 9.2 h.", "Together these used 147 vCPU-hours."]}}